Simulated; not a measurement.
{"formula": "BiInO3", "space_group": "R3c", "property": "phonon spectrum", "method": {"name": "harmonic phonons by finite displacements in r²SCAN", "program": "The DFT code for the forces and phonopy 4.13 for the dynamical matrices, with our own scripts for the force constants, their interpolation and the sums", "known_error": "In our tests of r²SCAN on insulators without moments, the highest optical frequency at Γ, without any longitudinal shift, was typically 1.3% from the measured one (91 crystals) and the entropy at 298 K 1.2% (62), with nine in ten within about 6 and 4%, but one soft polar mode was 30% too low. Those tests had phonopy's usual interpolation, and not this one, which hasn't been tested against measurement. It's least sure for the softest sound waves, which it can make too stiff or too soft, and so for the displacements, above all in layers, chains or molecules."}, "notes": ["The force constants are from frozen waves at 4 distinct wavevectors, on a superlattice that is at least 11 Å across.", "The LO–TO splitting is from Born charges and ε∞ found by perturbation theory with r²SCAN.", "The sums over the modes are given whether or not the crystal survives to each temperature, and leave out anharmonicity and thermal expansion.", "An instability between the calculated wavevectors could be missed, as could a weak one to a uniform strain.", "The Debye temperature is that of a Debye spectrum with the same mean frequency, and can lie far from the usual one, which rests on the sound waves.", "Wavevectors q are in the reciprocal axes of the conventional cell.", "The vibrations are calculated without spin–orbit coupling, which can shift them with such heavy atoms.", "The remaining notes are on the crystal's structure and ground state.", "With spin–orbit coupling a gap in r²SCAN is usually too narrow, so it needn't be nearer the real one than the gap without."], "values": {"has_imaginary_modes": false, "highest_frequency_cm-1": 619, "optical_frequencies_at_gamma_cm-1": [79, 79, 103, 131, 131, 141, 197, 197, 215, 221, 239, 239, 267, 267, 283, 303, 313, 313, 368, 368, 426, 426, 474, 523, 523, 533, 619], "frequencies_at_zone_boundary_cm-1": {"q = (1/2, 0, 1/2)": [50, 50, 70, 70, 84, 84, 149, 149, 170, 170, 188, 188, 226, 226, 264, 264, 278, 278, 334, 334, 360, 360, 438, 438, 487, 487, 503, 503, 601, 601], "q = (0, 1/2, 1)": [55, 57, 69, 73, 81, 109, 117, 131, 134, 166, 190, 197, 208, 220, 244, 258, 262, 280, 326, 340, 362, 376, 429, 464, 474, 512, 524, 529, 562, 597], "q = (0, 0, 3/2)": [62, 62, 62, 62, 81, 81, 168, 168, 168, 168, 177, 177, 245, 245, 245, 245, 264, 264, 354, 354, 354, 354, 480, 480, 480, 480, 488, 488, 596, 596]}, "dispersion_cm-1": {"(ζ, 0, 0)": {"ζ = 0": [0, 0, 0, 79, 91, 103, 131, 141, 143, 197, 202, 215, 221, 239, 266, 267, 283, 303, 313, 313, 355, 368, 412, 426, 456, 474, 523, 533, 584, 619], "ζ = 3/4*": [43, 59, 75, 76, 83, 85, 124, 166, 168, 174, 182, 200, 228, 234, 252, 253, 275, 285, 319, 338, 358, 366, 448, 458, 480, 491, 493, 523, 580, 605], "ζ = 3/2": [55, 57, 69, 73, 81, 109, 117, 131, 134, 166, 190, 197, 208, 220, 244, 258, 262, 280, 326, 340, 362, 376, 429, 464, 474, 512, 524, 529, 562, 597]}, "(ζ, ζ, 0)": {"ζ = 0": [0, 0, 0, 79, 91, 103, 131, 141, 143, 197, 202, 215, 221, 239, 266, 267, 283, 303, 313, 313, 355, 368, 412, 426, 456, 474, 523, 533, 584, 619], "ζ = 1/3*": [60, 64, 68, 74, 84, 86, 126, 140, 170, 179, 185, 190, 219, 234, 250, 265, 276, 287, 321, 343, 352, 361, 436, 437, 481, 492, 514, 523, 591, 592], "ζ = 1/2": [55, 57, 69, 73, 81, 109, 117, 131, 134, 166, 190, 197, 208, 220, 244, 258, 262, 280, 326, 340, 362, 376, 429, 464, 474, 512, 524, 529, 562, 597]}, "(0, 0, ζ)": {"ζ = 0": [0, 0, 0, 79, 79, 103, 131, 131, 149, 197, 197, 215, 239, 239, 257, 267, 267, 283, 313, 313, 368, 368, 426, 426, 474, 492, 523, 523, 559, 619], "ζ = 3/4*": [28, 28, 59, 80, 80, 94, 142, 142, 152, 191, 191, 205, 231, 231, 257, 273, 273, 277, 320, 320, 368, 368, 443, 443, 478, 492, 512, 512, 571, 614], "ζ = 3/2": [62, 62, 62, 62, 81, 81, 168, 168, 168, 168, 177, 177, 245, 245, 245, 245, 264, 264, 354, 354, 354, 354, 480, 480, 480, 480, 488, 488, 596, 596]}}, "density_of_states": {"bin_width_cm-1": 40, "percent_of_modes": [1, 12, 7, 7, 11, 8, 10, 4, 10, 3, 3, 6, 8, 3, 5, 2]}, "mean_frequency_cm-1": 280, "mean_frequency_by_element_cm-1": {"Bi": 101, "In": 173, "O": 375}, "debye_temperature_of_the_mean_frequency_K": 537, "widest_gap_cm-1": 36, "branch_groups": [{"branches": 6, "range_cm-1": [0, 109], "kinetic_energy_percent": {"Bi": 76, "In": 18}}, {"branches": 12, "range_cm-1": [116, 304], "kinetic_energy_percent": {"O": 50, "In": 39, "Bi": 11}}, {"branches": 4, "range_cm-1": [311, 376], "kinetic_energy_percent": {"O": 97}}, {"branches": 6, "range_cm-1": [412, 533], "kinetic_energy_percent": {"O": 96}}, {"branches": 2, "range_cm-1": [559, 619], "kinetic_energy_percent": {"O": 97}}], "zero_point_energy_meV_per_atom": 52.0, "vibrational_free_energy_meV_per_atom": {"50 K": 52, "100 K": 49, "200 K": 35, "298 K": 13, "600 K": -93, "1000 K": -291}, "vibrational_entropy_J_per_K_mol_atoms": {"50 K": 2.8, "100 K": 7.9, "200 K": 17.6, "298 K": 25.4, "600 K": 41.1, "1000 K": 53.5}, "isochoric_heat_capacity_J_per_K_mol_atoms": {"50 K": 4.8, "100 K": 10.4, "200 K": 17.6, "298 K": 20.8, "600 K": 23.8, "1000 K": 24.5}, "isochoric_specific_heat_at_298_K_J_per_g_K": 0.28, "mean_on_site_force_constant_N_per_m": {"Bi": 183, "In": 257, "O": 149}, "rms_displacement_along_one_axis_at_298_K_Å": {"Bi": 0.086, "In": 0.076, "O": 0.094}, "rms_displacement_along_one_axis_at_0_K_Å": {"Bi": 0.032, "In": 0.033, "O": 0.059}, "rms_displacement_by_axis_at_298_K_Å": {"Bi": {"c": 0.081, "perpendicular to c": 0.088}, "In": {"c": 0.078, "perpendicular to c": 0.075}, "O": {"c": 0.093, "perpendicular to c": 0.095}}}, "structure": {"cell": {"a": 5.862, "c": 14.612}, "sites": [["Bi", "6a", 0, 0, 0], ["In", "6a", 0, 0, 0.2165], ["O", "18b", 0.0931, 0.3679, 0.2753]], "relaxed_in": "r²SCAN", "starting_structure": "a calculated one from the Alexandria database"}, "ground_state": {"method": "r²SCAN", "program": "dft", "energy_above_hull_meV_per_atom": 31, "magnetic_order": "none"}, "notes_on_the_results": {"notes": ["For the interpolation, each force constant, apart from the dipoles' part, which is summed by Ewald's method, is shared among its pair's periodic images, with weights that fall as the seventh power of their distance, and the shares are then adjusted to meet Born and Huang's conditions of rotational invariance and zero stress. That leaves the modes at the superlattice's own wavevectors as they were calculated.", "The optical frequencies at Γ are without the shift of the longitudinal modes, which takes none above the highest.", "The zone's boundary is listed only where a wave doubles the cell. The softest mode there has 65% of its kinetic energy on Bi, 21% on In and 14% on O.", "The dispersion's lines are in the reciprocal axes of the conventional cell, and run from Γ up to the wave that doubles the primitive cell. A point with * is interpolated, which is least sure for the lowest branches, and can make a real mode imaginary, or an imaginary one real. At ζ = 0 the longitudinal modes have their shift for that direction.", "The remaining notes are on the crystal's structure and ground state.", "Without spin–orbit coupling, a wide gap in r²SCAN of an oxide of Bi is typically within about 10% of the measured edge of absorption."]}, "run_times": {"this_property": ["r²SCAN single point, 46 runs: from 8 s (10 atoms, 4×4×4 k-mesh) to 32 s (20 atoms, 32 k-points) on 4 vCPUs (AMD EPYC), summing to 18 min.", "r²SCAN DFPT permittivity and Born charges with their ground state (10 atoms, 4×4×4 k-mesh, further k-points of its own for the field's response): 32 s on 4 vCPUs (AMD EPYC).", "phonopy, phonon spectrum and thermal properties from given force constants (10 atoms): 5 s on 4 vCPUs (Intel Xeon).", "phonopy, phonon spectrum and thermal properties from given force constants (10 atoms): 20 s on 1 vCPU (Intel Xeon).", "phonopy, phonon density of states from given force constants (10 atoms): 9 s on 1 vCPU (Intel Xeon).", "phonopy, phonon dispersion from given force constants (10 atoms): 1 s on 1 vCPU (Intel Xeon).", "Together these used 74 vCPU-minutes."]}}